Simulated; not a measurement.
{"material": "A free film of polar orthorhombic (Pca2₁) ZrO2 with (101) faces, 8 layers of cations thick, at its crystal's own lattice, with 1 × (O replaced by 2 Cl) on each face of the cell", "series": ["A free film of polar orthorhombic (Pca2₁) ZrO2 with (101) faces, 8 layers of cations thick, at its crystal's own lattice, with both faces ended alike. What changes is the ending.", "A free film of a compound in the phase polar orthorhombic (Pca2₁) with (101) faces, 8 layers of cations thick, at its crystal's own lattice, with 1 × (O replaced by 2 Cl) on each face of the cell. What changes is the compound.", "A free film of ZrO2 with faces that come from the fluorite cube's {110}, 8 layers of cations thick, at its crystal's own lattice, with 1 × (O replaced by 2 Cl) on each face of the cell. What changes is the phase and its face."], "method": "Plane-wave PAW DFT in VASP 6.6.1, with static nuclei and a 600 eV cutoff, on a neutral periodic film of Zr16O30Cl4 with 14 Å of vacuum and a dipole correction. It was cut from the crystal's r²SCAN+rVV10 structure (indexed on a cell of 5.273, 5.062 and 5.085 Å at 90.0°, 90.0° and 90.0°), with a face of 5.062 × 7.325 Å at 90.0°. Energies are on a 2×1 k-mesh that is shifted off Γ. Levels are on a 2×2 one with Γ, which can miss a band's edge, and so are HSE06's energies, as differences from r²SCAN+rVV10's. One-shot HSE06 is HSE06's energy and levels on r²SCAN+rVV10's orbitals, without self-consistency. There is no vibrational energy, substrate or electrode. The learned potential PET-MAD, with an electrostatic term of ours, relaxed 870 arrangements of a face on 1 cut of the crystal, with the inside held, and then 63 whole films. It also relaxed 2 starts made from the forms that like films take at another thickness or strain, in a smaller cell or in a like compound. With steps from PET-MAD, r²SCAN+rVV10 relaxed 4 structures, and this is the lowest. The others ended +0.64, +0.64 and +0.64 eV from it. One that only DFT keeps may have little or no barrier against leaving its phase. No larger cell was searched, and no other phase unless this film or a like one fell into it. Every atom was free, with no symmetry. The other functionals' values are single points on that structure and on its crystal's. By our own marks, a film keeps its phase if at most a twentieth of its middle layers' bonds break, as few are new, and as vectors they lie within 0.35 Å of the crystal's on average. A bond that moves by over 1.2 Å counts as broken.", "known_errors": ["We have no measured energy for this sort of ending.", "The crystals' ionisation energies in HSE06, one-shot or self-consistent, against 9 from photoemission on oxides and GaN: 7% off on average (our mark is 10%), and 3 are too large in size; the changes between them are 71% off (mark 50%), and 24 of 27 go the right way. This missed our marks.", "A search with twice the effort, from another seed, found a lower form, by over 0.02 J/m², in 3 of 34 films with an ending or moved ions that keep their phase. The largest gain was 0.09 J/m², or 8% of their mean surface energy.", "The records give the forms so found, but a film with no such start may have missed as much.", "In PBEsol, Quantum ESPRESSO's energies for each area differ from VASP's by 1.1% on average, in 82 of our bare films.", "On average over the 319 of our bare ZrO2 films that had both, one-shot HSE06 differs from self-consistent HSE06 by 0.2% in the energy for each area, +0.05 eV (+0.6%) in the ionisation energy and +0.12 eV (+2.4%) in the gap."], "doubts": ["Some of these results are doubtful; see the notes after them."], "thickness_at_the_crystal's_density_nm": 1.46, "r²SCAN+rVV10_phase": "Of the 81 bonds that its middle has as cut, it has broken 16, and it has made 9 new. As vectors they lie 0.68 Å from the crystal's. The coordination there is 6.7. So it has left its phase, as it was cut. Of the compound's crystals that we calculated, each turned and strained to fit, the nearest to its middle is polar orthorhombic (Pca2₁), with the atoms a root-mean-square 0.10 Å off, and the next is non-polar orthorhombic (Pbcn), at 0.36 Å. So it may be the same phase turned or shifted.", "energies": {"about": "The film's energy over that of its crystal and the gases, for the area of its two faces, so it's their mean. The cell takes up 4 HCl and gives off 2 H2O, as free molecules at 0 K.", "excess_energy_J_per_m2": {"r²SCAN+rVV10": 0.684, "r²SCAN": 0.541, "PBEsol": 0.498, "LDA": 0.598, "one-shot HSE06": 0.449, "spread_as_percent_of_the_main_value": 34}, "the_compound's_usual_phase": "monoclinic (P2₁/c)", "the_film's_energy_over_that_phase's_crystal_and_the_gases_meV_per_cation": {"r²SCAN+rVV10": 232.8, "r²SCAN": 206.6, "PBEsol": 196.4, "LDA": 213.2, "one-shot HSE06": 192.2}, "its_own_crystal's_part_of_that_meV_per_cation": {"r²SCAN+rVV10": 34.8, "r²SCAN": 50.0, "PBEsol": 52.3, "LDA": 40.1, "one-shot HSE06": 62.4}, "coverage": "2.70 × (O replaced by 2 Cl) per nm²", "energy_of_the_change_from_the_bare_film_eV": {"for": "each (O replaced by 2 Cl)", "r²SCAN+rVV10": -3.376, "r²SCAN": -3.147, "PBEsol": -2.975, "LDA": -3.297, "one-shot HSE06": -3.082, "methods_agree_on_the_sign": "yes"}}, "r²SCAN+rVV10_stress": {"about": "The film's stress beyond its crystal's, as the mean of its two faces. It's positive where a face would shrink, and x is along the cell's first axis.", "excess_stress_N_per_m": {"xx": -2.26, "yy": 0.59, "xy": -0.03}}, "r²SCAN+rVV10_polarisation": {"the_crystal's_bound_charge_by_formal_charges": "0.91 e on each face of the cell (39 μC/cm²), positive on the bottom"}, "levels_eV": {"the_top's_vacuum_over_the_bottom's": {"r²SCAN+rVV10": -0.01, "r²SCAN": -0.01, "PBEsol": -0.01, "LDA": -0.01}, "about_the_edges": "Against the vacuum beside each face. The film's own edges are its last filled and first empty levels, wherever in the film they lie.", "the_film's_own_edges": {"r²SCAN+rVV10": {"top": {"ionisation_energy": 8.34, "electron_affinity": 4.39}, "bottom": {"ionisation_energy": 8.34, "electron_affinity": 4.39}, "gap": 3.95}, "one-shot HSE06": {"top": {"ionisation_energy": 9.01, "electron_affinity": 3.93}, "bottom": {"ionisation_energy": 9.01, "electron_affinity": 3.93}, "gap": 5.08}}}, "r²SCAN+rVV10_structure": {"about": "Coordinations are Hoppe's effective ones, with their weighted bond lengths. An anion's charge is Bader's, with its hydrogens'. A face's anions are those down to 1.2 Å under its outer layer of cations.", "space_group_within_0.05_A": "P2_1", "its_cut_leaves_two_like_faces": false, "the_crystal": {"coordination": 6.8, "bond_A": 2.148, "bader_charge_e": 2.68, "anions": ["4 O on 3 cations at 2.12 Å, -1.33 e", "4 O on 4 cations at 2.19 Å, -1.35 e"]}, "layers_of_cations_from_the_top": {"coordination": [5.8, 6.2, 6.7, 6.7, 6.7, 6.8, 6.2, 5.8], "bond_A": [2.173, 2.139, 2.145, 2.144, 2.144, 2.145, 2.138, 2.173], "bader_charge_e": [2.61, 2.66, 2.68, 2.68, 2.68, 2.68, 2.66, 2.61]}, "spacings_between_them_A": [1.537, 2.081, 1.604, 2.053, 1.604, 2.081, 1.538], "their_changes_from_the_crystal's_percent": [-16.0, 13.7, -12.4, 12.2, -12.4, 13.7, -15.9], "each_face's_anions_and_any_foreign_ones_inside": {"top": ["1 Cl on 1 cation at 2.38 Å, -0.64 e", "1 Cl on 2 cations at 2.71 Å, -0.70 e", "4 O on 3 cations at 2.10 Å, -1.30 e"], "bottom": ["1 Cl on 1 cation at 2.38 Å, -0.64 e", "1 Cl on 2 cations at 2.71 Å, -0.70 e", "4 O on 3 cations at 2.10 Å, -1.30 e"]}, "cell_A": [[5.062, 0.0, 0.0], [0.0, 7.325, 0.0], [0.0, 0.0, 31.4]], "fractional_positions": {"Cl": "0.6720 0.2246 0.7766; 0.0926 0.8883 0.7315; 0.5916 0.9309 0.2684; 0.1731 0.5940 0.2234", "O": "0.4520 0.5194 0.7077; 0.9316 0.5212 0.6994; 0.5649 0.0180 0.6859; 0.0512 0.2220 0.6694; 0.9562 0.7737 0.6426; 0.4560 0.7282 0.6405; 0.5330 0.3285 0.6395; 0.0515 0.4332 0.5938; 0.4631 0.0228 0.5936; 0.9642 0.0509 0.5886; 0.5654 0.5459 0.5659; 0.0706 0.7520 0.5509; 0.4592 0.2508 0.5274; 0.5722 0.8732 0.5238; 0.9597 0.2727 0.5223; 0.4595 0.5460 0.4778; 0.0720 0.9455 0.4763; 0.9591 0.5679 0.4727; 0.5703 0.0668 0.4492; 0.0656 0.2728 0.4342; 0.4639 0.7681 0.4115; 0.9629 0.7960 0.4064; 0.5517 0.3858 0.4062; 0.0334 0.4900 0.3606; 0.9553 0.0908 0.3596; 0.4554 0.0455 0.3574; 0.5509 0.5973 0.3307; 0.0644 0.8013 0.3143; 0.4311 0.2981 0.3007; 0.9515 0.3000 0.2923", "Zr": "0.6988 0.2862 0.7024; 0.6864 0.7417 0.6957; 0.2035 0.5012 0.6529; 0.2263 0.9973 0.6472; 0.7148 0.7920 0.5856; 0.7076 0.2772 0.5820; 0.2090 0.0216 0.5344; 0.2079 0.5045 0.5311; 0.7079 0.3141 0.4689; 0.7090 0.7972 0.4658; 0.2074 0.5418 0.4181; 0.2144 0.0266 0.4144; 0.7258 0.8222 0.3528; 0.7033 0.3181 0.3471; 0.1859 0.0778 0.3044; 0.1986 0.5333 0.2976"}}, "notes_on_the_results": {"doubts": ["This film has left the phase that it was cut from, so its values are those of what it became, and its energy for each area isn't that phase's surface energy. ", "The bare film that its change counts from is only metastable, 0.24 J/m² over one that has left the phase, in r²SCAN+rVV10."]}, "run_times": ["a crystal's r²SCAN+rVV10 relaxation in VASP, with steps from PET-MAD, 10 runs (12 to 24 atoms): 274 to 1,537 s each on 16 vCPUs (AMD EPYC, Intel Xeon).", "a search of the faces with the learned potential PET-MAD, 5 runs (48 to 50 atoms): 233 to 697 s each on 16 vCPUs (AMD EPYC, Intel Xeon).", "a film's r²SCAN+rVV10 relaxation in VASP, with steps from PET-MAD, 16 runs (48 to 50 atoms): 327 to 2,265 s each on 16 vCPUs (AMD EPYC, Intel Xeon).", "relaxations with the learned potential PET-MAD, 6 runs (48 to 50 atoms): 41 to 98 s each on 8 vCPUs (Intel Xeon).", "a film's single points in VASP, in r²SCAN+rVV10, r²SCAN, PBEsol and the LDA, with Bader's charges by critic2, 2 runs (48 to 50 atoms): 690 to 730 s each on 16 vCPUs (AMD EPYC).", "a film's one-shot HSE06 single point in VASP, after one in r²SCAN+rVV10, 2 runs (48 to 50 atoms): 839 to 880 s each on 16 vCPUs (AMD EPYC).", "a crystal's single points in VASP, in r²SCAN+rVV10, r²SCAN, PBEsol and the LDA, with Bader's charges by critic2 (12 atoms): 180 s on 8 vCPUs (AMD EPYC).", "a crystal's one-shot HSE06 single point in VASP, after one in r²SCAN+rVV10, 3 runs (12 atoms): 143 to 197 s each on 8 vCPUs (AMD EPYC, Intel Xeon).", "a crystal's single points in VASP, in r²SCAN+rVV10, r²SCAN, PBEsol and the LDA, with Bader's charges by critic2, 2 runs (12 atoms): 179 to 240 s each on 16 vCPUs (AMD EPYC).", "a film's HSE06 single point in VASP, after one in r²SCAN+rVV10 (48 atoms): 4,817 s on 32 vCPUs (Intel Xeon).", "a crystal's HSE06 single point in VASP, after one in r²SCAN+rVV10 (12 atoms): 1,358 s on 32 vCPUs (AMD EPYC).", "a crystal's r²SCAN+rVV10 relaxation in VASP, with steps from PET-MAD, 2 runs (12 atoms): 330 to 446 s each on 8 vCPUs (Intel Xeon).", "a molecule's r²SCAN+rVV10 relaxation in VASP, and its single points in the other functionals, 2 runs (2 to 3 atoms): 239 to 457 s each on 16 vCPUs (AMD EPYC)."]}